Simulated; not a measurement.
{"formula": "Zr2MoIr", "space_group": "P4/mmm", "property": "optical response and colour of a metal", "method": {"name": "r²SCAN", "program": "dft", "known_error": "In our tests on 21 metals, its reflectance near 633 nm missed the measured one by 4 percentage points in the median, but by 19 to 28 in copper, TiN and AuAl₂, and in an earlier test by 38 in VN."}, "notes": ["The spectrum is that of independent particles, without local fields or spin–orbit coupling. The free electrons' damping isn't calculated, but taken as 0.1 eV. The transitions between bands are smeared by 0.1 eV, and their lifetimes, which would smooth peaks and dips, are left out.", "A reflectance is a flat surface's at normal incidence, and the colour is that of its mirror reflection in daylight. They and ε are means over polarisations. The film is free-standing and has that mean ε, and the sunlight is AM1.5G. The sphere is far smaller than the wavelength, and a value for a range is a mean over photon energy.", "The lowest plasmon is taken as the first energy at which ε₁ rises through zero with an ε₂ under 2, or under 5 if that zero is sharp. The strongest peak of energy loss can lie far higher. Over 8 eV ε₁ often grazes zero, so the plasmon can be many eV wide, and another zero could have counted. Its energy hasn't been tested against measurement."], "structure": {"cell": {"a": 4.663, "c": 3.309}, "sites": [["Zr", "2e", 0, 0.5, 0.5], ["Mo", "1a", 0, 0, 0], ["Ir", "1c", 0.5, 0.5, 0]], "relaxed_in": "r²SCAN", "starting_structure": "a calculated one from the Alexandria database"}, "values": {"unscreened_plasma_energy_of_free_electrons_eV": 5.52, "least_unscreened_plasma_energy_over_polarisations_eV": 5.14, "polarisation_of_plasmon_and_onset": "along c", "lowest_plasmon_eV": 11.69, "interband_onset_eV": null, "reflectance_percent": {"450 nm": 56, "550 nm": 54, "633 nm": 55, "650 nm": 55}, "permittivity_at_633_nm": {"ε1": 3.8, "ε2": 23}, "interband_ε2": {"0.5 eV": 94, "0.75 eV": 47, "1 eV": 30, "1.25 eV": 26, "1.5 eV": 25, "2 eV": 23, "3 eV": 21, "5 eV": 12}, "colour_CIELAB": {"L*": 79, "a*": 0, "b*": -1, "C*": 1}, "sunlight_absorbed_by_an_opaque_piece_percent": 38, "daylight_through_a_10_nm_film_percent": 17, "width_of_hyperbolic_range_eV": 0.0, "absorption_of_a_small_sphere_in_water_um2_per_um3": {"400 to 700 nm": 11, "700 to 1350 nm": 4.9}, "mean_interband_ε2_from_800_to_2500_nm": 40}, "ground_state": {"method": "r²SCAN", "program": "dft", "energy_above_hull_meV_per_atom": 45, "magnetic_order": "none"}, "notes_on_the_results": {"notes": ["The free electrons' plasma energy is 5.52 eV (5.1 across c and 6.2 along c). The plasmon is given for light polarised along c, where the crystal conducts best. That polarisation's ε₁ first rises through zero at 2.11 eV, but with an ε₂ of 18 that is too damped to count as a plasmon. The lowest zero that is sharp, or has little loss, is the plasmon at 11.69 eV.", "For light polarised along c, the ε₂ of the transitions between bands is already over 1 at 0.3 eV, the lowest energy that is looked at, so no onset is given. A clear window, in which it stays under 1 just above the plasmon, is looked for only where the plasmon lies under 5 eV.", "At 633 nm, by axis, ε is 7.2 + 26i across c and −3.0 + 19i along c.", "The absorption of a small sphere of it in water has no strong, clear peak between 0.5 and 5 eV, but rises to 44 μm² per μm³ by 5 eV. The sphere's plasmon needs ε₁ near −3.5 and a small ε₂.", "From 1.27 eV to 2.11 eV, ε₁ is negative for one polarisation and positive for another, and that is the widest of several such stretches. But to count as hyperbolic it has to be larger in size than ε₂ in both, and no such range is 0.05 eV wide. Within that stretch it comes nearest at 1.72 eV, where ε is 6.8 + 25i across c and −9.2 + 21i along c.", "The remaining notes are on the crystal's structure and ground state.", "Another structure of this formula, one built by analogy with a form of Hf₂MoIr, in space group Fm-3m, lies 13 meV per atom below the crystal."]}, "run_times": {"this_property": ["r²SCAN single point with independent-particle optics (4 atoms, 784 k-points, 392-point k-mesh for the optics, 71 bands, k·p interpolation between the k-points): 46 s on 4 vCPUs (Intel Xeon)."]}}